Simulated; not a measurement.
{"formula": "Hf2SnC", "space_group": "P6_3/mmc", "property": "relaxed structure and ground state", "method": {"name": "HSEsol", "program": "dft", "in_general": "The crystal is relaxed with density functional theory in a plane-wave PAW code, using HSEsol, a hybrid of PBEsol with a quarter of exact exchange at short range, with spin. DFT starts from a learned potential's guess (PET-MAD or PET-OMat) where that lies near the starting structure, and from the starting structure too where the guess goes far. A few collinear magnetic orders are tried wherever a moment survives, and the relaxation keeps the starting symmetry unless such an order lowers it. All this is at 0 K, for perfectly ordered crystals, without zero-point energy, spin–orbit coupling, a Hubbard U or long-range dispersion forces. Here r²SCAN relaxes each crystal first and searches its magnetic orders. HSEsol then relaxes it again on a coarser k-mesh, and its energy is corrected to the usual mesh by the change that r²SCAN shows between the two. In HSE06, where we tested it, that leaves an error of about 2 meV per atom in an insulator, and up to 20 in a metal. Where both functionals give a crystal no moments and a gap of over 0.15 eV, and r²SCAN shows that the coarser mesh displaces its structure, that is corrected in the same way.", "caveats": ["HSEsol keeps HSE06's screening length, which HSE06's authors chose partly by its agreement with 13 solids' measured band gaps."]}, "notes": ["HSEsol began from r²SCAN's result, and ran on a coarser k-mesh. Its energy is corrected to the usual mesh by the change that r²SCAN shows between the two, which in a metal leaves it uncertain by 5 to 20 meV per atom."], "values": {"volume_Å3_per_atom": 16.92, "density_g_per_cm3": 11.97, "formation_energy_eV_per_atom": -0.895, "band_gap_eV": 0.0, "magnetic_order": "none"}, "structure": {"cell": {"a": 3.291, "c": 14.431}, "sites": [["Hf", "4f", "1/3", "2/3", 0.5851], ["Sn", "2c", "1/3", "2/3", 0.25], ["C", "2a", 0, 0, 0]], "relaxed_in": "HSEsol", "starting_structure": "a calculated one from the Materials Project", "before_relaxation": {"space_group": "P6_3/mmc", "cell": {"a": 3.327, "c": 14.416}, "sites": [["Hf", "4f", "1/3", "2/3", 0.5844], ["Sn", "2c", "1/3", "2/3", 0.25], ["C", "2a", 0, 0, 0]]}}, "notes_on_the_results": {"notes": ["Relaxed Hf₂SnC: space group P6_3/mmc, 8 atoms in the primitive cell, 16.92 Å³ per atom, 11.97 g/cm³", "Neighbours: Hf has 3 C at 2.26 Å, 3 Sn at 3.04 Å and 9 Hf (3 at 3.11 and 6 at 3.29 Å). Sn has 6 Hf at 3.04 Å and 6 Sn at 3.29 Å [anticuboctahedron]. C has 6 Hf at 2.26 Å [CHf₆ octahedron, angles 87 to 93°].", "Formation energy: −0.895 eV per atom, from hcp Hf (space group P6_3/mmc), grey Sn (space group Fd-3m) and graphite (space group P6_3/mmc).", "Magnetism: no moments. No lower state with moments came from a search in r²SCAN.", "r²SCAN had relaxed the crystal to 17.32 Å³ per atom.", "Band gap (HSEsol): none, so it is a metal."]}, "run_times": {"this_calculation": ["r²SCAN single point, 7 runs (8 atoms): from 4 s (128 k-points) to 10 s (900 k-points) on 4 vCPUs (AMD EPYC), summing to 48 s.", "r²SCAN relaxation (8 atoms, 363 k-points, 5 steps): 8 s on 4 vCPUs (AMD EPYC).", "r²SCAN relaxation (8 atoms, 900 k-points, 5 steps): 7 s on 16 vCPUs (AMD EPYC).", "HSEsol relaxation (8 atoms, 128 k-points, 5 steps): 4.2 min on 16 vCPUs (Intel Xeon).", "Together these used 73 vCPU-minutes."]}}